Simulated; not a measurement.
{"formula": "Zr2CTe", "space_group": "R3m", "property": "Bader charges", "method": {"name": "r²SCAN, with Bader's analysis of the density", "program": "our DFT code", "known_error": "In our tests on over 100 crystals, our DFT code's and VASP's mean charges of an element differed by 0.01 e in the median, and by about 0.3 e at most, in perchlorates, where our DFT code's match a calculation with all the electrons."}, "notes": ["Sites are numbered by element in the order of the structure's list, and are given only where an element's atoms differ by 0.05 e or more.", "A Bader charge is not an oxidation state: in a salt it's usually smaller, and in an alloy it also counts how the atoms share the space.", "Our own script averages the atoms' charges, and gives any maximum of the density on a bond between two like atoms of a non-metal or metalloid to those atoms.", "Electrons between the atoms, as in an electride, count as an atom's unless the density has a maximum there.", "The values leave out spin–orbit coupling."], "caution": "The crystal's structure or ground state is in some doubt; see the notes after the results.", "values": {"mean_charges_e": {"Zr": 1.66, "C": -2.2, "Te": -1.12}, "charges_of_unlike_sites_e": {"Zr1": 1.6, "Zr2": 1.72}, "mean_basin_volumes_Å3": {"Zr": 14.0, "C": 15.9, "Te": 28.9}}, "structure": {"cell": {"a": 3.547, "c": 20.045}, "sites": [["Zr", "3a", 0, 0, 0], ["Zr", "3a", 0, 0, 0.2146], ["C", "3a", 0, 0, 0.6037], ["Te", "3a", 0, 0, 0.7728]], "relaxed_in": "r²SCAN", "starting_structure": "a calculated one from the Alexandria database"}, "ground_state": {"method": "r²SCAN", "program": "our DFT code", "energy_above_hull_meV_per_atom": 19, "magnetic_order": "none"}, "notes_on_the_results": {"notes": ["The remaining notes are on the crystal's structure and ground state.", "The crystal lies 19 meV per atom above another structure of this formula, one built by analogy with a form of Zr₂CS, in space group P6_3/mmc."]}, "run_times": {"this_property": ["Our DFT code, r²SCAN single point with Bader charges (4 atoms, 3,200 k-points): 28 s on 4 vCPUs (AMD EPYC)."]}}